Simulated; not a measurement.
{"formula": "RbTi2(PO4)3", "space_group": "R-3c", "property": "relaxed structure and ground state", "method": {"name": "r²SCAN0", "program": "dft", "in_general": "The crystal is relaxed with density functional theory in a plane-wave PAW code, using r²SCAN0, a hybrid of r²SCAN with a quarter of exact exchange, with spin. DFT starts from a learned potential's guess (PET-MAD or PET-OMat) where that lies near the starting structure, and from the starting structure too where the guess goes far. A few collinear magnetic orders are tried wherever a moment survives, and the relaxation keeps the starting symmetry unless such an order lowers it. All this is at 0 K, for perfectly ordered crystals, without zero-point energy, spin–orbit coupling, a Hubbard U or long-range dispersion forces. Here r²SCAN relaxes each crystal first and searches its magnetic orders. r²SCAN0 then relaxes it again on a coarser k-mesh, and its energy is corrected to the usual mesh by the change that r²SCAN shows between the two. In HSE06, where we tested it, that leaves an error of about 2 meV per atom in an insulator, and up to 20 in a metal. Where both functionals give a crystal no moments and a gap of over 0.15 eV, and r²SCAN shows that the coarser mesh displaces its structure, that is corrected in the same way."}, "values": {"volume_Å3_per_atom": 12.91, "density_g_per_cm3": 3.33, "band_gap_eV": 5.63, "least_direct_gap_eV": 5.66, "magnetic_order": "none"}, "structure": {"cell": {"a": 8.277, "c": 23.494}, "sites": [["Rb", "6b", 0, 0, 0], ["Ti", "12c", 0, 0, 0.1512], ["P", "18e", 0.2798, 0, 0.25], ["O", "36f", 0.031, 0.2007, 0.898], ["O", "36f", 0.0649, 0.2116, 0.1995]], "relaxed_in": "r²SCAN0", "starting_structure": "a measured one from the Crystallography Open Database", "before_relaxation": {"space_group": "R-3c", "cell": {"a": 8.29, "c": 23.53}, "sites": [["Rb", "6b", 0, 0, 0], ["Ti", "12c", 0, 0, 0.1514], ["P", "18e", 0.2804, 0, 0.25], ["O", "36f", 0.0304, 0.2008, 0.8982], ["O", "36f", 0.0657, 0.2126, 0.1993]]}}, "measured": ["Measured at 295 K: a = 8.290 Å and c = 23.530 Å (Duhlev, Acta Crystallographica C, 1994; COD 2010095). The relaxed volume is 0.5% smaller. In the measured cell, the relaxed fractional coordinates put every atom within 0.01 Å of its measured place."], "notes_on_the_results": {"notes": ["Relaxed RbTi₂(PO₄)₃: space group R-3c, 36 atoms in the primitive cell, 12.91 Å³ per atom, 3.33 g/cm³", "Neighbours: Rb has 12 O (6 at 2.85 and 6 at 3.37 Å) [6 more O at 3.99 Å]. Ti has 6 O (3 at 1.92 and 3 at 1.93 Å) [TiO₆ octahedron, angles 87 to 97°]. P has 4 O at 1.52 Å. O1 has 1 P at 1.52 Å, 1 Ti at 1.93 Å (P–O–Ti 160°) and 1 Rb at 2.85 Å. O2 has 1 P at 1.52 Å, 1 Ti at 1.92 Å (P–O–Ti 144°) and 1 Rb at 3.37 Å. The shortest Rb–Ti distance is 3.55 Å and Rb–P 3.59 Å.", "Formation energy: −2.868 eV per atom, from bcc Rb (space group Im-3m), ω-Ti (space group P6/mmm; r²SCAN0 puts this form 25 meV per atom lower than hcp Ti), black P (space group Cmce; measured enthalpies usually start from red P or else from white P, which lies higher) and O₂ molecules.", "Magnetism: no moments.", "r²SCAN had relaxed the crystal to 13.18 Å³ per atom.", "Band gap (r²SCAN0): 5.63 eV, indirect, from Γ to a point near k = (0, 0, 0.9). At their nearest, the two edges' k-points lie 0.24 Å⁻¹ apart. The least direct gap is 5.66 eV, at a point near k = (0, 0, 0.63). On this structure r²SCAN's gap is 3.28 eV, and its least direct gap is 3.30 eV. Here k is in the reciprocal axes of the conventional cell."]}, "run_times": {"this_calculation": ["The learned potential PET-MAD, first guess at the structure, which DFT may not use (36 atoms): 12 s on 4 vCPUs (Intel Xeon).", "r²SCAN single point, 2 runs (36 atoms): 15 s (2×2×2 k-mesh) and 21 s (25 k-points, spin-polarised) on 4 vCPUs (AMD EPYC).", "r²SCAN single point, 2 runs (36 atoms, 108 k-points): 9 to 10 s each on 16 vCPUs (AMD EPYC).", "r²SCAN relaxation (36 atoms, 25 k-points, 6 steps): 12 s on 16 vCPUs (AMD EPYC).", "r²SCAN0 relaxation (36 atoms, 2×2×2 k-mesh, 6 steps): 43 s on 16 vCPUs (AMD EPYC).", "r²SCAN single point with band energies, 2 runs (36 atoms, 25 k-points): 5 s (bands at 11 k-points) and 8 s (bands at 36 k-points) on 16 vCPUs (AMD EPYC).", "r²SCAN single point with band energies (36 atoms, 25 k-points, bands at 7 k-points): 13 s on 4 vCPUs (AMD EPYC).", "r²SCAN0 single point with band energies (36 atoms, 16 k-points, bands at 4 k-points): 36 s on 16 vCPUs (AMD EPYC).", "Together these used 37 vCPU-minutes."]}}